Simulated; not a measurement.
{"formula": "Sc2NiPdSb2", "space_group": "Pm", "property": "Mössbauer parameters", "of": {"nucleus": "121Sb"}, "method": {"name": "r²SCAN", "program": "dft", "known_error": "In our tests its isomer shifts missed 16 measured ones by 0.5 mm/s on average, and its quadrupole couplings missed 83 measured ones of various elements, three of them Sb's, by 10% in the median."}, "notes": ["The parameters are for atoms at rest. Velocities are for the γ ray of 37.13 keV. The coupling is eQVzz, for the ground level's tabulated quadrupole moment Q of −543 mb (Stone, IAEA, INDC(NDS)-0833, 2021). A site's number counts its element's sites in the structure's order.", "The isomer shift is against InSb, from the density at the nucleus by a straight line that is fitted to the measured shifts of 16 sites. In our tests that line put InSb itself at +0.47 mm/s, and not at zero. How well it ranks similar crystals hasn't been tested.", "Spin–orbit coupling is left out, which can move the gradients at and beside Sb. In our tests it moved some heavy elements' by next to nothing, and Bi's in Bi₂Se₃ by over half.", "Where the asymmetry is near 1, the signs and Vzz's axis say little."], "caution": "The crystal's structure or ground state is in some doubt; see the notes after the results.", "values": {"sites": {"Sb1": {"isomer_shift_mm_per_s": 2.22, "quadrupole_coupling_mm_per_s": -0.98, "Vzz_1e21_V_per_m2": 2.24, "asymmetry": 0.11, "Vzz_axis": "along c (towards a neighbouring Ni)"}, "Sb2": {"isomer_shift_mm_per_s": 2.36, "quadrupole_coupling_mm_per_s": -0.52, "Vzz_1e21_V_per_m2": 1.19, "asymmetry": 0.9, "Vzz_axis": "at 60° to its shortest bond (to Ni)"}, "Sb3": {"isomer_shift_mm_per_s": 2.28, "quadrupole_coupling_mm_per_s": -0.57, "Vzz_1e21_V_per_m2": 1.31, "asymmetry": 0.17, "Vzz_axis": "at 86° to its shortest bond (to Ni)"}, "Sb4": {"isomer_shift_mm_per_s": 2.28, "quadrupole_coupling_mm_per_s": -0.62, "Vzz_1e21_V_per_m2": 1.42, "asymmetry": 0.73, "Vzz_axis": "along c (towards a neighbouring Ni)"}, "Sb5": {"isomer_shift_mm_per_s": 2.34, "quadrupole_coupling_mm_per_s": -0.72, "Vzz_1e21_V_per_m2": 1.64, "asymmetry": 0.95, "Vzz_axis": "along b"}, "Sb6": {"isomer_shift_mm_per_s": 2.3, "quadrupole_coupling_mm_per_s": 0.83, "Vzz_1e21_V_per_m2": -1.89, "asymmetry": 0.07, "Vzz_axis": "at 87° to its shortest bond (to Ni)"}, "Sb7": {"isomer_shift_mm_per_s": 2.15, "quadrupole_coupling_mm_per_s": -0.64, "Vzz_1e21_V_per_m2": 1.47, "asymmetry": 0.17, "Vzz_axis": "at 61° to its shortest bond (to Pd)"}, "Sb8": {"isomer_shift_mm_per_s": 2.35, "quadrupole_coupling_mm_per_s": 0.26, "Vzz_1e21_V_per_m2": -0.59, "asymmetry": 0.67, "Vzz_axis": "at 66° to its shortest bond (to Ni)"}}, "mean_isomer_shift_mm_per_s": 2.28}, "structure": {"cell": {"a": 7.622, "b": 4.387, "c": 14.574, "beta": 99.81}, "sites": [["Sc", "1a", 0, 0, 0], ["Sc", "1a", 0.2441, 0, 0.751], ["Sc", "1a", 0.4924, 0, 0.502], ["Sc", "1a", 0.7467, 0, 0.2447], ["Sc", "1b", 0.0031, 0.5, 0.5034], ["Sc", "1b", 0.2461, 0.5, 0.2447], ["Sc", "1b", 0.5013, 0.5, 0.0024], ["Sc", "1b", 0.7577, 0.5, 0.7551], ["Ni", "1a", 0.1854, 0, 0.5652], ["Ni", "1a", 0.6874, 0, 0.0619], ["Ni", "1a", 0.9401, 0, 0.8156], ["Ni", "1b", 0.1864, 0.5, 0.0612], ["Pd", "1a", 0.4327, 0, 0.3095], ["Pd", "1b", 0.4369, 0.5, 0.8143], ["Pd", "1b", 0.6864, 0.5, 0.566], ["Pd", "1b", 0.9363, 0.5, 0.3103], ["Sb", "1a", 0.1238, 0, 0.3809], ["Sb", "1a", 0.3713, 0, 0.1183], ["Sb", "1a", 0.6349, 0, 0.879], ["Sb", "1a", 0.8832, 0, 0.631], ["Sb", "1b", 0.119, 0.5, 0.8784], ["Sb", "1b", 0.3644, 0.5, 0.6245], ["Sb", "1b", 0.6236, 0.5, 0.3756], ["Sb", "1b", 0.8731, 0.5, 0.1191]], "relaxed_in": "r²SCAN", "starting_structure": "a calculated one from the Open Quantum Materials Database"}, "ground_state": {"method": "r²SCAN", "program": "dft", "energy_above_hull_meV_per_atom": 11, "magnetic_order": "none"}, "notes_on_the_results": {"notes": ["By Löwdin's projections, Sb1's valence shell holds 1.56 s and 3.95 p electrons, of which the p orbital along the axis of Vzz holds 1.31 electrons, and the two across it 1.32 each on average; Sb5's valence shell holds 1.57 s and 3.98 p electrons, of which the p orbital along the axis of Vzz holds 1.32 electrons, and the two across it 1.33 each on average; Sb6's valence shell holds 1.57 s and 3.96 p electrons, of which the p orbital along the axis of Vzz holds 1.33 electrons, and the two across it 1.32 each on average. These counts move charge from anions to cations, so they compare only between sites with like neighbours, and to about 0.03 electron. In our tests an imbalance of under 0.2 electron followed the gradient poorly. In a few test crystals an s electron was worth about −19 mm/s of shift, and a p electron +1.", "The remaining notes are on the crystal's structure and ground state.", "The ground state's band edges weren't searched for again with spin–orbit coupling, so its gap with that may be too wide.", "Without spin–orbit coupling, a narrow gap in r²SCAN of a compound of Sb, Te, Hg or Tl can be too wide as well as too narrow."]}, "run_times": {"this_property": ["r²SCAN single point with electric field gradients (24 atoms, 80 k-points): 49 s on 16 vCPUs (AMD EPYC).", "r²SCAN single point (24 atoms, 80 k-points): 67 s on 16 vCPUs (AMD EPYC).", "Together these used 31 vCPU-minutes."]}}